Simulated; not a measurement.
{"material": "AlN with Sc on 20.8% of the cation sites, stress-free", "series": ["AlN with n Sc on cation sites, in a cell of 48 formula units, stress-free: the number n changes"], "method": "Plane-wave PAW DFT in our DFT code, with static nuclei, in a neutral periodic cell of 48 formula units, Al38Sc10N48. Structures were searched with the learned potential PET-MAD, which also proposed the steps, and relaxed on r²SCAN+rVV10's forces at the k-point (¼, ¼, ¼). Values in r²SCAN, PBEsol and LDA are each relaxed again in that functional, on its own lattice, and HSE06's are single points on the r²SCAN+rVV10 structures. Energies, gaps and charges are taken on four k-points that include Γ, after a search for lower electronic states, which also tries spin in the main method, and in the others if the gap is narrow. A gap is between the last filled and the first empty level there, a defect's included. The smooth cutoff is centred at 570 eV, or 510 eV in HSE06. The cell's size and c/a are free, and it keeps its hexagonal shape. The cations are in one fixed quasi-random arrangement. Coordinations are Hoppe's effective ones, with their weighted bond lengths. The dopants' and vacancies' sites aren't searched again in the reversed state, so it can differ in energy. Uniform reversal is a climbing elastic band on which the columns of atoms along c are held in step. The atoms are otherwise free. A barrier is its top over the starting state. That top wasn't tested for a second unstable direction, so a lower way may lie beside it. The polarisation is half the charge that a reversal moves along c, by Berry phases. Those phases, and the images' and the reversed state's energies, are at (¼, ¼, ¼). The steepest slope is the field along c at which the band's own path would run downhill throughout. Nothing is relaxed in a field, so it only estimates the intrinsic coercive field. Real films switch by nuclei and moving walls, at lower fields. The free path holds no atoms, and its barrier depends on the cell's size. It was searched with PET-MAD, on which its way between the saddles rests. The other methods have only the saddle that is highest in the main one.", "known_errors": ["The checks against measurements give mean differences, for r²SCAN+rVV10 unless another method is named. Our marks were set beforehand. A value's is in brackets, and changes between compositions or stresses have to be within 50% of their size, with 80% going the right way.", "The polarisation, against the remanent one of AlScN, AlBN, AlYN, AlGdN, GaScN and ZnMgO films: 7% off on 15 values (mark 10%); the changes are 37% off; 6 of 6 go the right way. This met our marks.", "The steepest slope of a uniform reversal's energy against its polarisation, in stress-free cells, against alloy films' coercive fields: 4.0 times as large on 9 values (mark 50%). This missed our marks. In clamped AlScN it's 6 times. Films switch by nuclei and moving walls.", "That slope's relative changes, against those of coercive fields: the changes are 39% off; 12 of 14 go the right way. This met our marks.", "Barriers have no measured values. Other dopants weren't checked, nor the effects of vacancies.", "VASP's r²SCAN+rVV10 differs by 1% on 6 barriers (of 228 meV per formula unit on average).", "In undoped crystals, on 24 barriers (of 409 meV per formula unit on average), the differences from the RPA are 3% for r²SCAN+rVV10, 4% for r²SCAN, 8% for PBEsol, 4% for LDA and 2% for HSE06.", "The free path is searched twice, the second time harder, and the lower sound one is kept. ", "Our DFT code warns that the Berry phases' mesh is coarse, but 2×2×4 k-points changed 7 polarisations by 0.2% at most.", "Another quasi-random arrangement of the dopants changed 12 uniform barriers by 4% on average, and 19 meV per formula unit at most."], "starting_state": {"r²SCAN+rVV10": {"a_A": 3.198, "c_A": 5.005, "c_over_a": 1.565, "mean_u": 0.3885, "least_and_most_buckling_of_a_column_A": [0.34, 0.63], "volume_per_cation_site_A3": 22.16, "by_element": {"Al": {"coordination": 4.0, "bond_A": 1.9, "bader_charge_e": 2.5}, "Sc": {"coordination": 4.0, "bond_A": 2.068, "bader_charge_e": 1.89}, "N": {"coordination": 3.8, "bond_A": 1.922, "bader_charge_e": -2.37}}}, "gap_eV": {"r²SCAN+rVV10": 4.15, "HSE06": 5.03}}, "uniform_reversal": {"by the layered hexagonal structure": {"motion": "Each buckled layer flattens, and buckles the other way.", "barrier_meV_per_formula_unit": {"r²SCAN+rVV10": 139.7, "r²SCAN": 149.1, "PBEsol": 105.4, "LDA": 100.5, "HSE06": 136.9}, "polarisation_uC_per_cm2": {"r²SCAN+rVV10": 120.7, "r²SCAN": 120.9, "PBEsol": 119.5, "LDA": 120.9}, "steepest_slope_as_a_field_there_and_back_MV_per_cm": {"r²SCAN+rVV10": [20.1, 20.0], "r²SCAN": [21.2, 21.2], "PBEsol": [16.0, 16.0], "LDA": [15.8, 15.7]}, "reversed_state's_energy_meV_per_formula_unit": {"r²SCAN+rVV10": 2.2, "r²SCAN": 2.2, "PBEsol": 1.8, "LDA": 2.0}, "r²SCAN+rVV10": {"anions'_mean_travel_against_the_cations_A": 1.117, "effective_charge_of_an_anion_over_that_travel_e": -2.99, "images": {"charge_switched_uC_per_cm2": [0.0, 7.8, 18.5, 34.3, 56.7, 86.9, 124.4, 155.1, 185.3, 207.7, 223.3, 233.7, 241.4], "energy_meV_per_formula_unit": [0.0, 10.3, 38.4, 80.5, 121.6, 138.6, 134.0, 139.4, 122.3, 80.9, 39.1, 12.2, 2.2], "largest_force_left_eV_per_A": 0.06}}, "top": {"r²SCAN+rVV10": {"a_A": 3.351, "c_A": 4.335, "c_over_a": 1.294, "mean_u": 0.5293, "least_and_most_buckling_of_a_column_A": [-0.14, -0.08], "volume_per_cation_site_A3": 21.08, "by_element": {"Al": {"coordination": 4.3, "bond_A": 1.942, "bader_charge_e": 2.51}, "Sc": {"coordination": 4.7, "bond_A": 2.092, "bader_charge_e": 1.88}, "N": {"coordination": 4.3, "bond_A": 1.967, "bader_charge_e": -2.38}}}, "gap_eV": {"r²SCAN+rVV10": 2.55, "HSE06": 3.43}}}}, "lowest_free_path_found": {"search": "PET-MAD relaxed 10 paths, towards 1 reversed state. The one that was kept, by its r²SCAN+rVV10 top, began as the route by the layered hexagonal structure, taken by single columns. It has 20 high summits in PET-MAD, of which r²SCAN+rVV10 refined 1.", "barrier_meV_per_formula_unit": {"r²SCAN+rVV10": 79.3, "r²SCAN": 75.9, "PBEsol": 76.1, "LDA": 79.3, "HSE06": 75.4}, "r²SCAN+rVV10": {"barrier_eV_per_cell": 3.81, "barrier_over_the_lowest_uniform_one": 0.57, "columns_at_the_top": {"under a fifth of the way": 10, "on their way": 1, "over four fifths of the way": 13}}, "top": {"r²SCAN+rVV10": {"a_A": 3.209, "c_A": 5.058, "c_over_a": 1.576, "mean_u": 0.515, "least_and_most_buckling_of_a_column_A": [-0.65, 0.64], "volume_per_cation_site_A3": 22.55, "by_element": {"Al": {"coordination": 3.9, "bond_A": 1.894, "bader_charge_e": 2.5}, "Sc": {"coordination": 4.0, "bond_A": 2.067, "bader_charge_e": 1.89}, "N": {"coordination": 3.8, "bond_A": 1.917, "bader_charge_e": -2.37}}}, "gap_eV": {"r²SCAN+rVV10": 3.65, "HSE06": 4.49}}}, "changes": {"from": "AlN, stress-free", "the barrier to uniform reversal by the layered hexagonal structure, in meV per formula unit": {"r²SCAN+rVV10": -86.5, "r²SCAN": -85.7, "PBEsol": -89.1, "LDA": -93.6, "HSE06": -86.7, "methods_agree_on_the_sign": "yes"}, "the barrier on the lowest free path found, in meV per formula unit": {"r²SCAN+rVV10": -15.7, "r²SCAN": -15.5, "PBEsol": -16.4, "LDA": -16.7, "HSE06": -16.6, "methods_agree_on_the_sign": "yes"}, "the polarisation that reverses by the layered hexagonal structure, in μC/cm²": {"r²SCAN+rVV10": -14.3, "r²SCAN": -13.8, "PBEsol": -14.3, "LDA": -15.1, "methods_agree_on_the_sign": "yes"}}, "r²SCAN+rVV10_structure_at_the_top_by_the_layered_hexagonal_structure": {"cell_A": [[10.053, 0.0, 0.0], [0.0, 11.608, 0.0], [0.0, 0.0, 8.669]], "fractional_positions": {"Al": "0.9979 0.0004 0.9643; 0.1591 0.2511 0.9636; 0.9987 0.1644 0.2132; 0.1634 0.4131 0.2103; 0.9960 0.0020 0.4642; 0.1585 0.2500 0.4653; 0.9990 0.1653 0.7156; 0.1584 0.4122 0.7174; 0.0003 0.5010 0.9613; 0.1576 0.7514 0.9642; 0.0016 0.6685 0.2136; 0.1589 0.9187 0.2152; 0.9992 0.5015 0.4670; 0.1582 0.7526 0.4635; 0.9977 0.6660 0.7147; 0.1568 0.9181 0.7128; 0.3265 0.1704 0.2184; 0.4997 0.4139 0.2129; 0.5029 0.2476 0.4608; 0.3290 0.1684 0.7113; 0.3286 0.4980 0.9619; 0.5048 0.7482 0.9591; 0.5013 0.9202 0.2153; 0.5045 0.7534 0.4693; 0.5064 0.9188 0.7133; 0.8374 0.2515 0.9572; 0.6720 0.1643 0.2224; 0.6721 0.9983 0.4621; 0.8356 0.2477 0.4716; 0.6694 0.1632 0.7075; 0.8376 0.4182 0.7113; 0.6721 0.5038 0.9615; 0.8391 0.7493 0.9596; 0.8403 0.9160 0.2195; 0.6707 0.4995 0.4669; 0.8389 0.7512 0.4688; 0.6747 0.6703 0.7108; 0.8370 0.9165 0.7092", "Sc": "0.3270 0.9982 0.9662; 0.5013 0.2486 0.9730; 0.3314 0.9998 0.4676; 0.5061 0.4142 0.7187; 0.3303 0.6688 0.2148; 0.3285 0.4934 0.4667; 0.3295 0.6724 0.7177; 0.6754 0.9973 0.9693; 0.8369 0.4129 0.2193; 0.6706 0.6702 0.2199", "N": "0.9996 0.0037 0.2297; 0.1591 0.2497 0.2300; 0.9992 0.1641 0.4841; 0.1502 0.4095 0.4830; 0.9965 0.0024 0.7301; 0.1627 0.2478 0.7301; 0.9974 0.1665 0.9757; 0.1614 0.4155 0.9766; 0.0121 0.5076 0.2304; 0.1547 0.7580 0.2285; 0.0002 0.6645 0.4828; 0.1510 0.9134 0.4797; 0.9998 0.5011 0.7295; 0.1511 0.7576 0.7317; 0.9984 0.6635 0.9768; 0.1520 0.9120 0.9807; 0.3305 0.0014 0.2277; 0.5006 0.2461 0.2331; 0.3296 0.1803 0.4769; 0.5127 0.4106 0.4767; 0.3298 0.9993 0.7246; 0.5013 0.2347 0.7255; 0.3183 0.1739 0.9848; 0.5027 0.4286 0.9810; 0.3307 0.4857 0.2233; 0.5003 0.7622 0.2342; 0.3306 0.6777 0.4775; 0.5126 0.9151 0.4822; 0.3210 0.4928 0.7328; 0.5138 0.7556 0.7270; 0.3311 0.6679 0.9747; 0.5011 0.9072 0.9793; 0.6700 0.9983 0.2341; 0.8365 0.2382 0.2378; 0.6685 0.1642 0.4761; 0.8354 0.4165 0.4836; 0.6731 0.9999 0.7231; 0.8328 0.2505 0.7226; 0.6820 0.1718 0.9856; 0.8364 0.4162 0.9725; 0.6581 0.4947 0.2317; 0.8477 0.7555 0.2356; 0.6705 0.6666 0.4834; 0.8358 0.9168 0.4775; 0.6814 0.5077 0.7290; 0.8370 0.7528 0.7244; 0.6725 0.6686 0.9729; 0.8475 0.9081 0.9828"}}, "run_times": ["one route's r²SCAN+rVV10 relaxations and elastic bands in our DFT code, with starts and steps from PET-MAD (96 atoms): 741 s on 4 vCPUs (AMD EPYC).", "a search for paths with PET-MAD, and its r²SCAN+rVV10 saddles in our DFT code, 2 runs (96 atoms): 1,530 to 3,453 s each on 16 vCPUs (AMD EPYC).", "r²SCAN+rVV10 single points in our DFT code, with a search for lower electronic states and Bader charges (96 atoms): 270 s on 16 vCPUs (AMD EPYC).", "the phases, bands and saddle relaxed again in r²SCAN, in our DFT code, with steps from PET-MAD (96 atoms): 537 s on 8 vCPUs (AMD EPYC).", "r²SCAN single points in our DFT code, with a search for lower electronic states (96 atoms): 132 s on 16 vCPUs (AMD EPYC).", "the phases, bands and saddle relaxed again in PBEsol, in our DFT code, with steps from PET-MAD (96 atoms): 348 s on 8 vCPUs (AMD EPYC).", "PBEsol single points in our DFT code, with a search for lower electronic states (96 atoms): 40 s on 16 vCPUs (AMD EPYC).", "the phases, bands and saddle relaxed again in LDA, in our DFT code, with steps from PET-MAD (96 atoms): 340 s on 8 vCPUs (AMD EPYC).", "LDA single points in our DFT code, with a search for lower electronic states (96 atoms): 39 s on 16 vCPUs (AMD EPYC).", "HSE06 single points in our DFT code, with a search for lower electronic states (96 atoms): 39 s on one H200.", "r²SCAN+rVV10 single points in our DFT code, with a search for lower electronic states and Berry phases (96 atoms): 305 s on 8 vCPUs (AMD EPYC).", "r²SCAN single points in our DFT code, with a search for lower electronic states and Berry phases (96 atoms): 174 s on 16 vCPUs (AMD EPYC).", "PBEsol single points in our DFT code, with a search for lower electronic states and Berry phases (96 atoms): 57 s on 16 vCPUs (AMD EPYC).", "LDA single points in our DFT code, with a search for lower electronic states and Berry phases (96 atoms): 53 s on 16 vCPUs (AMD EPYC)."]}